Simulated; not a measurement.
{"formula": "Rh5CuIn6", "space_group": "P2/m", "property": "relaxed structure and formation energy", "method": {"name": "r²SCAN", "program": "dft", "known_error": "On alloys and other crystals with few anions or none in our tests, it missed measured formation enthalpies by 0.05 eV per atom and volumes by 1.5% on average. Its competing phases and elements may have used any of our builds. Put on one zero, their energies agreed within 0.13 meV per atom in nine of ten, but about one magnetic run in fifty ended in another state."}, "notes": ["The hull is built from a list of measured and predicted phases of these elements, in the same method. Most of those were relaxed by a learned potential and then loosely by DFT, which in a few left the potential's cell as it was.", "In our tests the cohesive energies of 22 transition metals missed by 0.4 eV per atom on average, and a compound carries its elements' errors in proportion.", "The states at the Fermi level are averaged over about 0.1 eV.", "A label such as Rh1 counts that element's sites, in the structure's order.", "The formation energy is relative to fcc Rh, fcc Cu and tetragonal In.", "Our list of phases has no other structure of this formula, so none was compared."], "values": {"formation_energy_eV_per_atom": -0.411, "energy_above_hull_meV_per_atom": 58, "cohesive_energy_eV_per_atom": 4.2, "band_gap_eV": 0.0, "states_at_fermi_level_per_eV_per_atom": 0.4, "unenhanced_sommerfeld_coefficient_mJ_per_K2_per_mol_of_atoms": 0.95, "density_g_per_cm3": 10.63, "volume_Å3_per_atom": 16.5, "magnetic_order": "none", "dimensions_of_bonding": 3, "is_polar": false, "nearest_neighbours_Å": {"Rh–In": 2.75, "Cu–In": 2.78}, "neighbours": {"Rh1": "8 In (4 at 2.78 and 4 at 2.81 Å), 2 Rh at 3.06 Å and 2 Cu at 3.10 Å", "Rh2": "8 In (4 at 2.77, 2 at 2.78 and 2 at 2.79 Å) and 4 Rh (1 at 3.06, 2 at 3.10 and 1 at 3.21 Å)", "Rh3": "8 In at 2.75 to 2.82 Å, 1 Cu at 3.00 Å and 2 Rh at 3.10 Å", "Cu": "8 In (4 at 2.78 and 4 at 2.81 Å) and 4 Rh (2 at 3.00 and 2 at 3.10 Å)", "In1": "6 Rh (2 at 2.76, 2 at 2.77 and 2 at 2.78 Å), 2 Cu at 2.78 Å and 4 In (2 at 3.08, 1 at 3.09 and 1 at 3.11 Å)", "In2": "7 Rh at 2.75 to 2.82 Å, 1 Cu at 2.81 Å and 4 In at 3.08 to 3.16 Å"}, "lowest_mixture_of_other_formulas": [{"formula": "Rh5In6", "space_group": "P-3m1", "share_of_atoms": 0.917, "formation_energy_eV_per_atom": -0.512, "structure_is_from": "our own calculations"}, {"formula": "Cu", "share_of_atoms": 0.083}], "energy_above_that_mixture_meV_per_atom": 58}, "structure": {"cell": {"a": 4.619, "b": 6.203, "c": 7.103, "beta": 103.34}, "sites": [["Rh", "1a", 0, 0, 0], ["Rh", "2m", 0.3241, 0, 0.6702], ["Rh", "2n", 0.3122, 0.5, 0.6729], ["Cu", "1b", 0, 0.5, 0], ["In", "2j", 0.5, 0.2494, 0], ["In", "4o", 0.1808, 0.2494, 0.3365]], "relaxed_in": "r²SCAN", "before_relaxation": {"source": "a calculated one from the Alexandria database", "space_group": "P2/m", "cell": {"a": 4.687, "b": 6.262, "c": 7.186, "beta": 103.09}, "sites": [["Rh", "1a", 0, 0, 0], ["Rh", "2m", 0.3237, 0, 0.6709], ["Rh", "2n", 0.3091, 0.5, 0.6741], ["Cu", "1b", 0, 0.5, 0], ["In", "2j", 0.5, 0.2491, 0], ["In", "4o", 0.1825, 0.2491, 0.3372]]}}, "notes_on_the_results": {"notes": ["DFT reaches this structure both by itself and after a learned potential has taken the relaxation's first steps. No distortion of lower symmetry was looked for, except any that an order of spins or orbitals brings, so the crystal may be unstable against one.", "No lower state came from starting with parallel spins."]}, "run_times": {"relaxation_and_ground_state": ["The learned potential PET-MAD, first guess at the structure, which DFT may not use (12 atoms): 13 s on 4 vCPUs (Intel Xeon).", "r²SCAN single point, 3 runs (12 atoms): from 24 s (180 k-points, light settings) to 37 s (48 k-points, spin-polarised) on 4 vCPUs (Intel Xeon), summing to 88 s.", "r²SCAN single point, 3 runs (12 atoms): from 8 s to 17 s (both of those: 180 k-points, spin-polarised, light settings) on 16 vCPUs, summing to 33 s.", "r²SCAN relaxation, 3 runs (12 atoms): from 13 s (72 k-points, 4 steps) to 32 s (440 k-points, 5 steps) on 16 vCPUs, summing to 59 s.", "r²SCAN single point with band energies (12 atoms, 270 k-points, bands at 348 k-points): 50 s on 16 vCPUs (Intel Xeon).", "Together these used 45 vCPU-minutes."]}}